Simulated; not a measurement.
{"formula": "PrPdP", "space_group": "P6_3/mmc", "property": "Seebeck coefficient against doping and temperature", "of": {"carriers": "electrons"}, "method": {"name": "Boltzmann equation at a constant relaxation time, on r²SCAN's bands with spin–orbit coupling", "program": "VASP 6.6.1 and BoltzTraP2 26.3.1", "known_error": "In our tests on six undoped semimetals at 300 K, it had the wrong sign in four, and missed the measured coefficients by 9 to 177 μV/K. In later tests with our DFT code on ScAs and WSi₂, whose bands overlap by over 1 eV, it had the right signs, and missed their small coefficients by up to 7 μV/K. Our only test on a doped crystal whose bands overlap by over 0.1 eV in r²SCAN was Cu₃SbSe₄, which is really a semiconductor, and there it missed measured coefficients by up to 340 μV/K."}, "notes": ["The bands are VASP's, with its own PAW files, since our DFT code can't give spin–orbit coupling with the PAW files that we made to hold 4f in the core. So their gap without the coupling can differ from the ground state's.", "Each mass is that of one parabolic band with as many electrons and the same conductivity or Seebeck coefficient. Those are of the electrons alone, and count the undoped crystal's own among them.", "The values without an axis are for grains of all orientations side by side.", "While one sign of carrier conducts, the coefficient depends on how the relaxation time changes with energy, and not on its length. The second set of values has scattering in proportion to the density of states, which in doped crystals missed measurements by more, nearly always falling short, and sometimes had the wrong sign. Among undoped semimetals it had the measured sign in CoSi, NbP, NbAs, TaAs and ScAs, but on r²SCAN's bands not in Fe₂VAl.", "Doping only moves the Fermi level in the static crystal's bands, which is crude at 10²¹ per cm³. Phonon drag and polarons are left out, and whether the crystal can be so doped or so heated isn't calculated.", "The remaining notes are on the crystal's structure and ground state.", "Pr is calculated as trivalent, with its 4f electrons held in the core, so their moment and levels are left out. Its PAW file is pslibrary's, regenerated with an added f projector that was set by agreement with VASP."], "caution": "Some of these results are doubtful; see the notes after them.", "values": {"net_doping_per_cm3": [1e+18, 1e+19, 1e+20, 1e+21], "seebeck_coefficient_microvolt_per_K": {"300 K": [-4, -4, -4, -6], "600 K": [-10, -10, -10, -13], "900 K": [-14, -14, -14, -18]}, "seebeck_coefficient_with_scattering_by_density_of_states_microvolt_per_K": {"300 K": [25, 25, 26, 32], "600 K": [41, 41, 42, 48], "900 K": [50, 50, 50, 56]}, "seebeck_coefficient_by_axis_microvolt_per_K": {"a": {"300 K": [-2, -2, -2, -1], "600 K": [-4, -4, -4, -3], "900 K": [-4, -4, -4, -4]}, "c": {"300 K": [-24, -24, -25, -41], "600 K": [-61, -61, -63, -77], "900 K": [-90, -90, -92, -102]}}, "conductivity_over_relaxation_time_1e18_per_ohm_m_s": {"300 K": [150, 150, 150, 160], "600 K": [150, 150, 150, 160], "900 K": [150, 150, 150, 160]}, "conductivity_over_relaxation_time_by_axis_1e18_per_ohm_m_s": {"a": {"300 K": [200, 200, 200, 210], "600 K": [200, 200, 200, 200], "900 K": [200, 200, 200, 200]}, "c": {"300 K": [44, 44, 45, 57], "600 K": [47, 48, 49, 62], "900 K": [52, 52, 53, 67]}}, "undoped_seebeck_coefficient_microvolt_per_K": {"300 K": -4, "600 K": -10, "900 K": -14}, "undoped_seebeck_coefficient_with_scattering_by_density_of_states_microvolt_per_K": {"300 K": 25, "600 K": 41, "900 K": 50}, "undoped_seebeck_coefficient_by_axis_microvolt_per_K": {"a": {"300 K": -2, "600 K": -4, "900 K": -4}, "c": {"300 K": -24, "600 K": -61, "900 K": -90}}, "undoped_conductivity_over_relaxation_time_1e18_per_ohm_m_s": {"300 K": 150, "600 K": 150, "900 K": 150}, "undoped_conductivity_over_relaxation_time_by_axis_1e18_per_ohm_m_s": {"a": {"300 K": 200, "600 K": 200, "900 K": 200}, "c": {"300 K": 44, "600 K": 47, "900 K": 52}}, "undoped_carriers_of_each_sign_per_cm3": {"300 K": 1.4e+21, "600 K": 1.4e+21, "900 K": 1.6e+21}, "fermi_level_above_the_conduction_band_bottom_eV": {"300 K": [0.32, 0.32, 0.33, 0.39], "600 K": [0.31, 0.31, 0.31, 0.37], "900 K": [0.29, 0.29, 0.29, 0.35]}, "conductivity_mass_in_electron_masses": {"300 K": [0.75, 0.75, 0.76, 0.91], "600 K": [0.81, 0.81, 0.82, 0.96], "900 K": [0.89, 0.9, 0.91, 1.0]}, "seebeck_mass_in_electron_masses": {"300 K": [1.3, 1.3, 1.3, 1.7], "600 K": [1.5, 1.5, 1.5, 1.8], "900 K": [1.7, 1.7, 1.7, 1.9]}, "highest_power_factor_over_relaxation_time_1e10_W_per_m_K2_s": {"300 K": 0.61, "600 K": 2.5, "900 K": 5.0}, "doping_at_that_power_factor_per_cm3": {"300 K": 1e+21, "600 K": 1e+21, "900 K": 1e+21}, "seebeck_coefficient_at_that_power_factor_microvolt_per_K": {"300 K": -6, "600 K": -13, "900 K": -18}, "overlap_of_these_bands_eV": 1.49}, "structure": {"cell": {"a": 4.229, "c": 7.975}, "sites": [["Pr", "2a", 0, 0, 0], ["Pd", "2c", "1/3", "2/3", 0.25], ["P", "2d", "1/3", "2/3", 0.75]], "relaxed_in": "r²SCAN", "starting_structure": "a calculated one from the Materials Project"}, "ground_state": {"method": "r²SCAN", "program": "our DFT code", "energy_above_hull_meV_per_atom": 0, "magnetic_order_without_4f_moments": "none"}, "notes_on_the_results": {"notes": ["The undoped crystal's own electrons and holes change the coefficient by 10 μV/K or more up to 10²¹ per cm³ at 300 K, up to 10²¹ at 600 K and up to 10²¹ at 900 K, and the second set's often at heavier doping and lower temperature too. Those values hang on the overlap, and on giving electrons and holes the same relaxation time. r²SCAN can close a real gap. In our DFT code and without spin–orbit coupling, HSE06 gives these bands no gap.", "The bands have an overlap of 1.49 eV, against an overlap of 1.52 eV without spin–orbit coupling. A narrow gap or an overlap can change much with the method, and these results with it. The 4f electrons of Pr are held in the core. That leaves out their moments, which would scatter the carriers, and their levels, which may lie in the gap and trap them.", "Within 0.3 eV of their bottom, the conduction bands have minima at M (3 valleys). Valleys with a barrier of under 15 meV between them count as one.", "BoltzTraP2 interpolated the bands from 708 k-points that symmetry leaves distinct, and misses further points in and around the overlap by about 3 meV.", "If the real crystal has a gap, even HSE06 may leave it too narrow or closed, since the structure was relaxed without one, which can move the bonds that set it.", "The undoped values hang on the overlap, and the coefficient above all on the assumption that electrons and holes have the same relaxation time. At 300, 600 and 900 K the two sets disagree even in its sign, so the bands alone don't settle it.", "The highest power factor is sought among the dopings of 10¹⁷ to 10²¹ per cm³ that give the coefficient the carriers' own sign, and leave the Fermi level within 0.5 eV of the overlap. At 300, 600 and 900 K it is still rising at one of those limits. At 300, 600 and 900 K its coefficient is under 100 μV/K in size, so the carriers' own conduction of heat would leave a poor thermoelectric."]}, "run_times": {"this_property": ["VASP, r²SCAN single point, 2 runs (6 atoms): 27 s (75 k-points, light settings) and 2.0 min (500 k-points) on 4 vCPUs (AMD EPYC).", "VASP, r²SCAN single point with band energies (6 atoms, 405 k-points, bands at 102 k-points): 3.0 min on 4 vCPUs (AMD EPYC).", "VASP, r²SCAN+SOC single point with band energies, 4 runs (6 atoms, 600 k-points): from 10 min (bands at 36 k-points) to 32 min (bands at 242 k-points) on 16 vCPUs, summing to 96 min.", "BoltzTraP2, band interpolation and Boltzmann transport (6 atoms, 22 bands, 708 irreducible k-points): 61 s on 4 vCPUs (AMD EPYC).", "BoltzTraP2, band interpolation and search for valleys (6 atoms, 22 bands, 708 irreducible k-points): 40 s on 4 vCPUs (AMD EPYC).", "Together these used 26 vCPU-hours."]}}